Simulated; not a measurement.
{"formula": "CuFe2InSe4", "space_group": "I-42m", "property": "electric field gradients and quadrupole couplings", "method": {"name": "r²SCAN", "program": "dft", "known_error": "In our tests on 74 crystals, none a known magnet or with a U, 83 quadrupole couplings lay typically 10% from the measured ones, but small ones can be far off, and in four salts with nearly degenerate d orbitals Fe's Mössbauer splittings were mostly 1.6 to 3 times too large."}, "notes": ["The gradients are for atoms at rest. Vzz is the tensor's principal value of largest size. A coupling is the size of eQVzz/h, for the isotope's tabulated quadrupole moment Q (Stone, IAEA, INDC(NDS)-0833, 2021).", "Spin–orbit coupling is left out, which can move the gradients at and beside In. In our tests it moved some heavy elements' by next to nothing, and Bi's in Bi₂Se₃ by over half.", "The gradients are those of the magnetic state, whose order, uneven filling of the orbitals or slight distortion can give a site a gradient or an asymmetry that the structure's symmetry forbids. Where it makes a site's atoms differ, the largest is given. An NQR line leaves out the hyperfine field of that order, which would split it.", "The remaining notes are on the crystal's structure and ground state.", "r²SCAN's large moments can open a gap in a chalcogenide or pnictide of Fe, Co or Ni that is really a metal, as FeSe is, though a real gap may also be over twice as wide.", "r²SCAN can choose the wrong magnetic order, or give one to a crystal that really has none."], "values": {"sites": {"Cu": {"Vzz_1e21_V_per_m2": -1.01, "asymmetry": 0.0, "Vzz_axis": "along c", "isotope": "63Cu", "quadrupole_coupling_size_MHz": 5.38, "highest_NQR_line_MHz": 2.69}, "Fe": {"Vzz_1e21_V_per_m2": 16.2, "asymmetry": 0.0}, "In": {"Vzz_1e21_V_per_m2": -1.08, "asymmetry": 0.0, "isotope": "115In", "quadrupole_coupling_size_MHz": 20.1, "highest_NQR_line_MHz": 3.36}, "Se": {"Vzz_1e21_V_per_m2": 11.8, "asymmetry": 0.29}}}, "structure": {"cell": {"a": 5.681, "c": 11.637}, "sites": [["Cu", "2a", 0, 0, 0], ["Fe", "4d", 0, 0.5, 0.25], ["In", "2b", 0, 0, 0.5], ["Se", "8i", 0.2344, 0.2344, 0.1293]], "relaxed_in": "r²SCAN", "starting_structure": "a calculated one from the Materials Project"}, "ground_state": {"method": "r²SCAN", "program": "dft", "energy_above_hull_meV_per_atom": 55, "magnetic_order": "antiferromagnetic"}, "notes_on_the_results": {"notes": ["By Löwdin's projections, Cu's d orbitals hold 9.81 electrons, and dxy + dx²−y² − (dxz + dyz)/2 − dz² is +0.01, with z along the axis of Vzz. These counts move charge from anions to cations, so they compare only between sites with like neighbours, and to about 0.03 electron. A positive imbalance makes Vzz more positive, but uneven p orbitals, which aren't counted, often outweigh it."]}, "run_times": {"this_property": ["r²SCAN single point with electric field gradients (8 atoms, 200 k-points, spin-polarised): 54 s on 4 vCPUs (AMD EPYC).", "r²SCAN single point (8 atoms, 200 k-points, spin-polarised): 55 s on 4 vCPUs (AMD EPYC).", "Together these used 7.3 vCPU-minutes."]}}